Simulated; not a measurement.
{"formula": "VPd8Pt2", "space_group": "C2/m", "property": "plasma frequency and Fermi velocity", "method": {"name": "r²SCAN", "program": "The DFT code and BoltzTraP2 26.3.1", "known_error": "In our tests on 28 metals, its plasma frequencies missed the measured ones by 13% in the median and were mostly too high, most of all in the magnets Fe and FeSn, at 1.7 and 2.6 times the measured."}, "notes": ["BoltzTraP2 interpolated the bands from 7352 irreducible k-points. The sums over the Fermi surface are at 300 K, without spin–orbit coupling. The plasma frequency is Drude's, unscreened. All electrons are taken to have one mean free path λ, which isn't calculated. Correlations that make electrons heavier are left out.", "These are the figures of the magnetic order that is given, and can change much with that order.", "The remaining notes are on the crystal's structure and ground state.", "r²SCAN can give a metal moments that are too large, or that the real one lacks, and can choose the wrong order."], "values": {"plasma_frequency_eV": 3.61, "rms_fermi_velocity_1e5_m_per_s": 2.75, "resistivity_times_mean_free_path_1e-16_ohm_m2": 12.3, "lowest_plasma_frequency_eV": 3.52, "highest_plasma_frequency_eV": 3.73, "resistivity_times_mean_free_path_along_best_axis_1e-16_ohm_m2": 11.1, "resistivity_times_mean_free_path_along_worst_axis_1e-16_ohm_m2": 13.6, "spin_polarisation_of_current_percent": -18}, "structure": {"cell": {"a": 14.066, "b": 3.895, "c": 6.133, "beta": 104.71}, "sites": [["V", "2a", 0, 0, 0], ["Pd", "4i", 0.0888, 0, 0.4428], ["Pd", "4i", 0.1793, 0, 0.9075], ["Pd", "4i", 0.3675, 0, 0.8256], ["Pd", "4i", 0.4557, 0, 0.2663], ["Pt", "4i", 0.2743, 0, 0.3667]], "relaxed_in": "r²SCAN", "starting_structure": "a calculated one from the Alexandria database"}, "ground_state": {"method": "r²SCAN", "program": "dft", "energy_above_hull_meV_per_atom": 31, "magnetic_order": "ferrimagnetic"}, "notes_on_the_results": {"notes": ["The plasma frequency is 3.73 eV along b, 3.57 at 3° from the normal to the ab plane and 3.52 at 3° from a, with a root mean square of 3.61.", "The resistivity times λ is 11.1 × 10⁻¹⁶ Ω m² along b, 12.6 at 28° from [101] and 13.6 at 16° from [10−1], with a harmonic mean of 12.3.", "The mean plasma frequency is 2.31 eV for the majority spin and 2.77 eV for the minority spin, which add in squares. In these sums the two spins have 0.66 and 0.32 states per eV and atom, with root-mean-square velocities of 2.14 and 3.70 × 10⁵ m/s. With one relaxation time, the current's spin polarisation is 18%, in favour of the minority spin."]}, "run_times": {"this_property": ["r²SCAN single point with band energies, 35 runs (11 atoms, 640 k-points, spin-polarised): from 32 s (bands at 387 k-points) to 2.4 min (bands at 392 k-points) on 16 vCPUs, summing to 31 min.", "BoltzTraP2, band interpolation and Boltzmann transport, 4 runs (11 atoms): from 6 s (19 bands, 128 irreducible k-points) to 46 s (20 bands, 2,740 irreducible k-points) on 4 vCPUs (Intel Xeon), summing to 68 s.", "BoltzTraP2, band interpolation and Boltzmann transport (11 atoms, 20 bands, 7,352 irreducible k-points): 3.5 min on 32 vCPUs (AMD EPYC).", "Together these used 10 vCPU-hours."]}}